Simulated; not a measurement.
{"formula": "AgAu6Zn6", "space_group": "P6/mmm", "property": "plasma frequency and Fermi velocity", "method": {"name": "r²SCAN", "program": "The DFT code and BoltzTraP2 26.3.1", "known_error": "In our tests on 28 metals, its plasma frequencies missed the measured ones by 13% in the median and were mostly too high, most of all in the magnets Fe and FeSn, at 1.7 and 2.6 times the measured."}, "notes": ["BoltzTraP2 interpolated the bands from 3744 irreducible k-points. The sums over the Fermi surface are at 300 K, without spin–orbit coupling. The plasma frequency is Drude's, unscreened. All electrons are taken to have one mean free path λ, which isn't calculated. Correlations that make electrons heavier are left out."], "values": {"plasma_frequency_eV": 6.69, "rms_fermi_velocity_1e5_m_per_s": 10.0, "resistivity_times_mean_free_path_1e-16_ohm_m2": 11.6, "lowest_plasma_frequency_eV": 6.34, "highest_plasma_frequency_eV": 7.33, "resistivity_times_mean_free_path_along_best_axis_1e-16_ohm_m2": 10.3, "resistivity_times_mean_free_path_along_worst_axis_1e-16_ohm_m2": 12.3}, "structure": {"cell": {"a": 5.234, "c": 8.884}, "sites": [["Ag", "1a", 0, 0, 0], ["Au", "2c", "1/3", "2/3", 0], ["Au", "2d", "1/3", "2/3", 0.5], ["Au", "2e", 0, 0, 0.337], ["Zn", "6i", 0.5, 0, 0.2475]], "relaxed_in": "r²SCAN", "starting_structure": "a calculated one from the Alexandria database"}, "ground_state": {"method": "r²SCAN", "program": "dft", "energy_above_hull_meV_per_atom": 62, "magnetic_order": "none"}, "notes_on_the_results": {"notes": ["The plasma frequency is 6.34 eV in the ab plane and 7.33 along c, with a root mean square of 6.69. On their own k-mesh, these sums have 0.28 states per eV and atom at the Fermi level.", "The resistivity times λ is 12.3 × 10⁻¹⁶ Ω m² in the ab plane and 10.3 along c, with a harmonic mean of 11.6."]}, "run_times": {"this_property": ["r²SCAN single point with band energies (13 atoms, 320 k-points, bands at 48 k-points): 24 s on 4 vCPUs (Intel Xeon).", "r²SCAN single point with band energies, 14 runs (13 atoms, 320 k-points): from 6 s (bands at 105 k-points) to 66 s (bands at 320 k-points) on 16 vCPUs, summing to 7.8 min.", "BoltzTraP2, band interpolation and Boltzmann transport, 5 runs (13 atoms, 6 bands): from 10 s (105 irreducible k-points) to 21 s (1,320 irreducible k-points) on 4 vCPUs (AMD EPYC), summing to 64 s.", "BoltzTraP2, band interpolation and Boltzmann transport (13 atoms, 6 bands, 3,744 irreducible k-points): 80 s on 32 vCPUs (AMD EPYC).", "Together these used 2.9 vCPU-hours."]}}